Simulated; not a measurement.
{"formula": "CaMoF6", "space_group": "R-3", "property": "electric field gradients and quadrupole couplings", "method": {"name": "r²SCAN+U (U = 2.7 eV on Mo)", "program": "dft", "known_error": "In our tests on 74 crystals, none a known magnet or with a U, 83 quadrupole couplings lay typically 10% from the measured ones, but small ones can be far off, and in four salts with nearly degenerate d orbitals Fe's Mössbauer splittings were mostly 1.6 to 3 times too large."}, "notes": ["The gradients are for atoms at rest. Vzz is the tensor's principal value of largest size. A coupling is the size of eQVzz/h, for the isotope's tabulated quadrupole moment Q (Stone, IAEA, INDC(NDS)-0833, 2021).", "The gradients are those of the magnetic state, whose order, uneven filling of the orbitals or slight distortion can give a site a gradient or an asymmetry that the structure's symmetry forbids. Where it makes a site's atoms differ, the largest is given. An NQR line leaves out the hyperfine field of that order, which would split it.", "The remaining notes are on the crystal's structure and ground state.", "The gap in r²SCAN+U may be too narrow, but a U on Mo or W can also open a gap in a crystal that is really a metal.", "r²SCAN+U can choose the wrong magnetic order, or give one to a crystal that really has none."], "caution": "The crystal's structure or ground state is in some doubt; see the notes after the results.", "structure": {"cell": {"a": 5.478, "c": 15.049}, "sites": [["Ca", "3a", 0, 0, 0], ["Mo", "3b", 0, 0, 0.5], ["F", "18f", 0.0274, 0.4022, 0.2448]], "relaxed_in": "r²SCAN+U (U = 2.7 eV on Mo)", "starting_structure": "a calculated one from the Materials Project"}, "values": {"sites": {"Ca": {"Vzz_1e21_V_per_m2": -0.68, "asymmetry": 0.0, "Vzz_axis": "along c", "isotope": "43Ca", "quadrupole_coupling_size_MHz": 0.671, "highest_NQR_line_MHz": 0.144}, "Mo": {"Vzz_1e21_V_per_m2": 17.5, "asymmetry": 0.0, "isotope": "95Mo", "quadrupole_coupling_size_MHz": 9.32, "highest_NQR_line_MHz": 2.8}, "F": {"Vzz_1e21_V_per_m2": 8.56, "asymmetry": 0.34}}}, "ground_state": {"method": "r²SCAN+U", "program": "dft", "energy_above_hull_meV_per_atom": 0, "magnetic_order": "ferromagnetic", "kind_of_order_is_decided_in_this_method": false}, "notes_on_the_results": {"notes": ["The remaining notes are on the crystal's structure and ground state.", "The magnetic order is undecided, since the lowest states are too close to rank with confidence.", "The gap depends on the order: in r²SCAN+U and on the same k-points, another state, with opposed spins and no net moment, has a gap that is 0.09 eV wider.", "The electrons with a U may settle in several states, and this is the lowest that a search found in this cell."]}, "run_times": {"this_property": ["r²SCAN+U single point with electric field gradients (8 atoms, 400 k-points, spin-polarised): 31 s on 4 vCPUs (Intel Xeon)."]}}